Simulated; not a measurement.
{"formula": "SrSc2S4", "space_group": "Cmcm", "property": "Bader charges", "method": {"name": "r²SCAN, with Bader's analysis of the density", "program": "our DFT code", "known_error": "In our tests on over 100 crystals, our DFT code's and VASP's mean charges of an element differed by 0.01 e in the median, and by about 0.3 e at most, in perchlorates, where our DFT code's match a calculation with all the electrons."}, "notes": ["Sites are numbered by element in the order of the structure's list, and are given only where an element's atoms differ by 0.05 e or more.", "A Bader charge is not an oxidation state: in a salt it's usually smaller, and in an alloy it also counts how the atoms share the space.", "Our own script averages the atoms' charges, and gives any maximum of the density on a bond between two like atoms of a non-metal or metalloid to those atoms.", "The remaining notes are on the crystal's structure and ground state.", "The gap in r²SCAN is typically 20 to 30% too narrow, by our tests."], "structure": {"cell": {"a": 3.808, "b": 12.4, "c": 12.893}, "sites": [["Sr", "4c", 0, 0.1107, 0.25], ["Sc", "8f", 0, 0.3651, 0.0673], ["S", "4a", 0, 0, 0], ["S", "4c", 0, 0.4343, 0.25], ["S", "8f", 0, 0.2678, 0.61]], "relaxed_in": "r²SCAN", "starting_structure": "a calculated one from the Alexandria database"}, "values": {"mean_charges_e": {"Sr": 1.54, "Sc": 1.89, "S": -1.33}, "charges_of_unlike_sites_e": {"S1": -1.37, "S2": -1.31, "S3": -1.32}, "mean_basin_volumes_Å3": {"Sr": 18.0, "Sc": 10.2, "S": 28.4}}, "ground_state": {"method": "r²SCAN", "program": "our DFT code", "energy_above_hull_meV_per_atom": 27, "magnetic_order": "none"}, "notes_on_the_results": {"notes": ["The remaining notes are on the crystal's structure and ground state.", "The crystal lies 27 meV per atom above another structure of this formula, a measured one (COD 2106989) in space group Pnma."]}, "run_times": {"this_property": ["Our DFT code, r²SCAN single point with Bader charges (14 atoms, 180 k-points): 25 s on 4 vCPUs (AMD EPYC)."]}}